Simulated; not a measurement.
{"property": "XPS core-level shifts at a defect", "host": "wurtzite GaN", "formula": "GaN", "space_group": "P6_3mc", "defect": "P on a site of N next to P on a site of N", "symbol": "P_N–P_N(+2)", "charge": 2, "series": ["Core-level shifts of P in wurtzite GaN", "Core-level shifts of the host's atoms around a guest on a site of N next to P on a site of N in wurtzite GaN"], "method": "Every value is calculated by DFT, and not measured, in the plane-wave PAW program VASP 6.6.1. The cell has 156 sites, on a lattice from r²SCAN in our DFT code, with one mean-value k-point, a cutoff of 410 eV, a finer grid for the density than usual and the PAW files Ga_d_GW, N and P_GW. The start is the lowest state of this charge in an earlier search of many sites, shapes and spins, in r²SCAN and HSE06. Its relaxation is in the meta-GGA r²SCAN, as a closed shell. That state's bonds, charges and core levels are used to choose at most three atoms, within 5.5 Å of the defect. On that structure, r²SCAN, the screened hybrid HSE06 and the GGA PBEsol give each one's binding energy as the difference of two total energies (ΔSCF), without and with a whole core hole. Its electron leaves the cell, the valence electrons relax, and the atoms and the other core electrons are held. The hole has no spin, and there is no spin–orbit coupling. Such an energy holds a constant of the PAW file, so only its shift is given, from a reference in the same supercell. Our own code aligns each cell with the perfect one by its far atoms' core levels, and takes out the potential of a charged defect's images, as Kumagai and Oba's point charges (Phys. Rev. B 89, 195205) in the crystal's calculated static permittivity. Bader charges are from critic2, with the smooth valence density summed in the whole density's basins, so they can differ from all-electron ones. The warm-ups start from neutral atoms' density, which in a charged cell draws a harmless warning from VASP's mixer (BRMIX).", "definitions": "A positive shift is to a higher binding energy. It's that between two peaks of one sample, with one Fermi level, in the limit of few defects. A defect that moves the Fermi level also moves all the peaks together, which isn't counted. A charged defect's own potential is counted, with no screening by free carriers or by a nearby defect of the other sign. The initial-state part is from the Kohn–Sham core level in the ground state, and the screening part is the rest, which is negative where the electrons screen the hole better than at the reference. The final state is the one that an SCF with a closed shell reached, and there are no satellites, widths or intensities. Few atoms lie beside a dilute defect, so a shift doesn't show that its peak could be seen. A small v is a vacancy.", "lab_check": "This method missed its lab check, whose mark was a mean miss of 25%. On 36 shifts of a host's atom with one or two known bonds changed, r²SCAN's mean miss was 0.63 eV, or 56% of the measured shifts' mean size (59% in HSE06 and 52% in PBEsol). Of the 34 that were measured at 0.3 eV or more, it gave 33 the right sign and 1 almost no shift, but it gave the smaller shift of Si–H in silicon the wrong sign. All are lines of O, C, Si, Ge or As, so no metal's line was checked, and none was measured at a lone defect in a bulk crystal. They are of the same bond at a surface, at an interface or in a film, where its strain, screening and charge differ. Our shift was too large in 13 of the 14 where our defect was charged (mostly O–H), and too small in 15 of the 22 where it was neutral. On 6 shifts between two forms of a guest, mostly in heavily doped or implanted samples, r²SCAN's mean miss was 2.55 eV (89%), with every sign right. Most of that miss is from two shifts in SiO₂ between forms of opposite charge, which it made about 2.5 times too large.", "known_error": "In our tests in r²SCAN, a cell about twice as large moved 35 shifts at 16 charged defects by a mean 0.02 eV (1.5% of their mean size) and at most 0.08, and 12 shifts at 6 neutral ones by a mean 0.04 eV (6%) and at most 0.15, at a deep defect in silicon. A cutoff of 600 eV with harder PAW files for the light elements moved 20 shifts by a mean 0.01 eV (0.7%). Like atoms' core levels in the perfect cells differ by up to 0.04 eV, and mostly by under 0.01, so a shift of under 0.1 eV means little. Searching 61 defects again, with three times the random moves, found a lower state at 7 of their 183 stable charges (4%).", "notes": ["In our tests on a few gas molecules, the frozen core of this PAW file for P made P 2p shifts about 8% larger than all-electron ΔSCF's in PySCF."], "lines": [{"line": "P 2p", "atom": "P1", "which": "the defect's own P", "neighbours_in_r²SCAN": "4 Ga at 2.26 to 2.53 Å and 1 P at 2.33 Å", "Bader_charge_in_r²SCAN_e": -0.78, "against": "the line of P_Ga(+2) in the same crystal", "shift_eV": {"r²SCAN": -4.03, "HSE06": -4.04, "PBEsol": -3.74}, "agreement_between_methods": "The three methods agree on the sign. They span 0.30 eV, or 8% of their mean size.", "parts_in_r²SCAN_eV": {"initial_state": -3.26, "screening": -0.77}, "alignment_and_images_included_in_r²SCAN_eV": 0.1, "reference_sites_in_r²SCAN": [{"neighbours": "4 N at 1.69 to 1.70 Å", "Bader_charge_e": 3.33}]}, {"line": "Ga 2p", "atom": "Ga4", "which": "the Ga whose bonds the defect changes most, or one of several such, which is on or near a site of its own, 2.3 Å from the nearest part of the defect", "neighbours_in_r²SCAN": "2 N at 1.85 Å, 2 P at 2.26 Å and 1 Ga at 2.71 Å", "Bader_charge_in_r²SCAN_e": 1.31, "against": "the line of Ga in the perfect crystal", "shift_eV": {"r²SCAN": 1.3, "HSE06": 1.38, "PBEsol": 1.24}, "agreement_between_methods": "The three methods agree on the sign. They span 0.14 eV, or 11% of their mean size.", "parts_in_r²SCAN_eV": {"initial_state": 1.88, "screening": -0.58}, "alignment_and_images_included_in_r²SCAN_eV": 0.76, "reference_sites_in_r²SCAN": [{"neighbours": "4 N at 1.95 Å", "Bader_charge_e": 1.61}]}, {"line": "N 1s", "atom": "N17", "which": "of the N at and around the defect, the one with the largest initial-state shift, which is on or near a site of its own, 3.6 Å from the nearest part of the defect", "neighbours_in_r²SCAN": "4 Ga at 1.91 to 1.99 Å", "Bader_charge_in_r²SCAN_e": -1.58, "against": "the line of N in the perfect crystal", "shift_eV": {"r²SCAN": 0.82, "HSE06": 0.85, "PBEsol": 0.8}, "agreement_between_methods": "The three methods agree on the sign. They span 0.05 eV, or 6% of their mean size.", "parts_in_r²SCAN_eV": {"initial_state": 0.96, "screening": -0.14}, "alignment_and_images_included_in_r²SCAN_eV": 0.69, "reference_sites_in_r²SCAN": [{"neighbours": "4 Ga at 1.95 Å", "Bader_charge_e": -1.61}]}], "structure_in_r²SCAN": {"shape": "One P lies 0.44 Å from a 4-fold site of N, with 4 Ga at 2.26 to 2.53 Å and 1 P at 2.33 Å. One P lies 0.44 Å from a 4-fold site of N, with 4 Ga at 2.26 to 2.53 Å and 1 P at 2.33 Å. Those two atoms are 2.33 Å apart.", "largest_force_eV_per_Å": 0.02, "triplet_above_the_closed_shell_at_this_structure_and_k_point_eV": 1.8, "nearest_and_most_shifted_atoms": {"columns": "atom, x, y and z (Å from the defect's middle), Bader charge (e), and initial-state shift (eV; Ga 2p, N 1s and P 2p) from its own site in the perfect crystal, or for one of the defect's own atoms from its reference", "rows": ["P1 -1.165 0.002 -0.002 -0.78 -3.26", "P2 1.165 -0.002 0.002 -0.78 -3.26", "Ga3 1.553 -2.066 0.834 +1.47 +0.96", "Ga4 0.004 1.571 1.137 +1.31 +1.88", "Ga5 -1.565 -2.061 0.830 +1.47 +0.97", "Ga6 1.564 0.085 -2.227 +1.49 +0.93", "Ga7 -1.570 0.088 -2.235 +1.49 +0.93", "Ga8 -3.288 1.114 0.793 +1.50 +1.38", "Ga9 3.287 1.124 0.805 +1.50 +1.37", "N10 -0.007 -2.891 0.068 -1.59 +0.55", "N11 -0.001 1.076 -2.723 -1.59 +0.53", "N12 1.575 -1.808 -2.591 -1.60 +0.62", "N13 -1.580 -1.804 -2.597 -1.60 +0.61", "N14 0.006 3.066 0.053 -1.57 +0.91", "N15 -0.001 1.067 2.912 -1.57 +0.95", "N16 1.585 -1.822 2.744 -1.60 +0.71", "N17 -4.716 0.069 0.064 -1.58 +0.96", "N18 4.716 0.078 0.080 -1.58 +0.95"]}, "references": {"P_Ga(+2)": "One P lies on a 4-fold site of Ga, with 4 N at 1.69 to 1.70 Å."}, "primitive_cell_Å": ["3.1839 0.0000 0.0000", "-1.5920 2.7574 0.0000", "0.0000 0.0000 5.1846"], "supercell_matrix": [[3, -1, 1], [-2, -3, 2], [1, -2, -2]], "nearest_image_Å": 12.6}, "run_times": ["r²SCAN relaxation in VASP, with core levels and a triplet's single point, 2 runs (156 atoms): 949 to 953 s each on 16 vCPUs (AMD EPYC).", "r²SCAN relaxation of the perfect cell in VASP, with core levels (156 atoms): 701 s on 16 vCPUs (AMD EPYC).", "r²SCAN single point in VASP, and its Bader charges in critic2, 3 runs (156 atoms): 559 to 612 s each on 16 vCPUs (AMD EPYC).", "r²SCAN single points without a core hole and with each, in VASP, from a semilocal warm-up, 4 runs (156 atoms): 570 to 1,988 s each on 16 vCPUs (AMD EPYC).", "HSE06 single point without a core hole, in VASP, from a semilocal warm-up, 3 runs (156 atoms): 2,186 to 3,405 s each on 16 vCPUs (AMD EPYC, Intel Xeon).", "HSE06 single point with a core hole, in VASP, from a semilocal warm-up, 6 runs (156 atoms): 1,786 to 3,425 s each on 16 vCPUs (AMD EPYC, Intel Xeon).", "PBEsol single points without a core hole and with each, in VASP, from a semilocal warm-up, 4 runs (156 atoms): 486 to 920 s each on 16 vCPUs (AMD EPYC).", "PBEsol single point without a core hole, in VASP, from a semilocal warm-up (156 atoms): 181 s on 16 vCPUs (Intel Xeon)."]}